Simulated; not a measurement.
{"formula": "RhSn", "space_group": "P2_13", "property": "Bader charges", "method": {"name": "r²SCAN, with Bader's analysis of the density", "program": "our DFT code", "known_error": "In our tests on over 100 crystals, our DFT code's and VASP's mean charges of an element differed by 0.01 e in the median, and by about 0.3 e at most, in perchlorates, where our DFT code's match a calculation with all the electrons."}, "notes": ["A Bader charge is not an oxidation state: in a salt it's usually smaller, and in an alloy it also counts how the atoms share the space.", "Our own script averages the atoms' charges, and gives any maximum of the density on a bond between two like atoms of a non-metal or metalloid to those atoms.", "Electrons between the atoms, as in an electride, count as an atom's unless the density has a maximum there.", "The values leave out spin–orbit coupling.", "The remaining notes are on the crystal's structure and ground state.", "A real form can lie above another if it is made at high pressure or temperature. DFT can also misrank two forms, as r²SCAN puts rutile above anatase, and hcp Co above bcc."], "caution": "The crystal's structure or ground state is in some doubt; see the notes after the results.", "structure": {"cell": {"a": 5.154}, "sites": [["Rh", "4a", 0.1055, 0.1055, 0.1055], ["Sn", "4a", 0.4101, 0.4101, 0.4101]], "relaxed_in": "r²SCAN", "starting_structure": "a measured one from the Crystallography Open Database"}, "values": {"mean_charges_e": {"Rh": -0.63, "Sn": 0.63}, "mean_basin_volumes_Å3": {"Rh": 17.7, "Sn": 16.5}}, "ground_state": {"method": "r²SCAN", "program": "our DFT code", "energy_above_hull_meV_per_atom": 27, "magnetic_order": "none"}, "notes_on_the_results": {"notes": ["The remaining notes are on the crystal's structure and ground state.", "The crystal lies 27 meV per atom above another structure of this formula, one built by analogy with a form of RhGe, in space group Pnma."]}, "run_times": {"this_property": ["Our DFT code, r²SCAN single point with Bader charges (8 atoms, 686 k-points): 23 s on 4 vCPUs (AMD EPYC)."]}}